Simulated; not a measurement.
{"formula": "KTcBr6Cl", "space_group": "P1", "property": "effective masses", "method": {"name": "r²SCAN+rVV10 without spin–orbit coupling or phonons, as the bare bands' conductivity masses, averaged over each edge's carriers at 300 K", "program": "The DFT code and BoltzTraP2 26.3.1"}, "notes": ["A carrier's mass is the harmonic mean over directions.", "The distance to the next band is the least at one k-point, among the states within 0.1 eV of the edge.", "The moments are held in their order, which a real crystal may have lost at 300 K. Another order, even of nearly the same energy, can halve or double a heavy mass.", "The remaining notes are on the crystal's structure and ground state.", "Without a U, the gap in r²SCAN+rVV10 of a compound with moments on an open d shell can be several times too narrow.", "r²SCAN+rVV10 can choose the wrong magnetic order, or give one to a crystal that really has none."], "caution": "Some of these results are doubtful; see the notes after them.", "structure": {"cell": {"a": 7.138, "b": 6.922, "c": 7.464, "alpha": 65.52, "beta": 81.33, "gamma": 60.01}, "sites": [["K", "1a", 0, 0, 0], ["Tc", "1a", 0.3171, 0.4003, 0.7177], ["Br", "1a", 0.1082, 0.3036, 0.5693], ["Br", "1a", 0.0234, 0.5521, 0.9249], ["Br", "1a", 0.2062, 0.7969, 0.4357], ["Br", "1a", 0.4953, -0.0004, 1.0025], ["Br", "1a", 0.6541, 0.1714, 0.5519], ["Br", "1a", 0.5344, 0.5477, 0.8275], ["Cl", "1a", 0.5924, 0.3603, 0.198]], "relaxed_in": "r²SCAN+rVV10", "starting_structure": "a calculated one from the Alexandria database"}, "values": {"electron_mass_mₑ": 13, "electron_masses_by_direction_mₑ": {"at 22° from c": 8.1, "at 15° from the normal to the ac plane": 15, "at 17° from [11−1]": 31}, "electron_density_of_states_mass_mₑ": 7.4, "effective_density_of_conduction_states_at_300_K_per_cm3": 5e+20, "distance_to_the_next_conduction_band_of_its_spin_eV": 0.07, "hole_mass_mₑ": 5.3, "hole_masses_by_direction_mₑ": {"at 18° from [1−10]": 3.2, "at 19° from [10−1]": 4.2, "at 8° from [111]": 47}, "hole_density_of_states_mass_mₑ": 6.9, "effective_density_of_valence_states_at_300_K_per_cm3": 4.6e+20, "distance_to_the_next_valence_band_of_its_spin_eV": 0.03}, "ground_state": {"method": "r²SCAN+rVV10", "program": "dft", "energy_above_hull_meV_per_atom": 103, "magnetic_order": "antiferromagnetic"}, "notes_on_the_results": {"notes": ["HSE06 puts a band edge in another valley, so the masses may differ from these.", "The magnetic cell is twice as large as the crystal's primitive cell. That folds the bands, so the next band can be the same one, brought from another wavevector.", "The remaining notes are on the crystal's structure and ground state.", "The crystal's relaxation moved far from the starting structure."], "on_the_method": {"known_error": "We have no test on magnets or on bands as narrow as its electrons' and holes', whose masses depend strongly on the functional, and whose real carriers often hop as small polarons."}}, "run_times": {"this_property": ["r²SCAN+rVV10 single point with band energies, 6 runs (18 atoms, 90 k-points, spin-polarised): from 21 s (bands at 1 k-point) to 93 s (bands at 320 k-points) on 16 vCPUs (AMD EPYC), summing to 5.5 min.", "BoltzTraP2, band interpolation and Boltzmann transport (18 atoms, 18 bands, 365 irreducible k-points): 9 s on 4 vCPUs (AMD EPYC).", "Together these used 88 vCPU-minutes."]}}